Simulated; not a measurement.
{"formula": "FeNi3", "space_group": "Pm-3m", "property": "the elastic constants, and the bulk, shear and Young's moduli, in a hybrid", "method": {"name": "small strains in a hybrid, starting from the crystal as relaxed in HSEsol", "program": "dft", "run_in": "HSEsol", "in_general": "The crystal is strained slightly along each independent direction, in the hybrid that relaxed it and its own magnetic order. Each cell's atoms are relaxed on a coarse k-mesh, and r²SCAN's change of stress on a fine one corrects for that, except in a magnetic or correlated insulator, or where a strain nearly closes r²SCAN's gap. The moduli are Hill's means at 0 K. The DFT code relaxes the crystal and each strained cell's atoms, and gives the stresses. Our own scripts combine them and fit the constants."}, "caution": "Some of these results are doubtful; see the notes after them.", "values": {"bulk_modulus_in_GPa": 201, "shear_modulus_in_GPa": 107, "Young's_modulus_in_GPa": 273}, "structure": {"cell": {"a": 3.514}, "sites": [["Fe", "1a", 0, 0, 0], ["Ni", "3c", 0, 0.5, 0.5]], "relaxed_in": "HSEsol", "starting_structure": "a measured one from the Crystallography Open Database"}, "notes_on_the_results": {"notes": ["The DFT code strained the relaxed crystal in HSEsol. Its largest moment is 3.52 μB. Its stresses are corrected for a coarse k-mesh by runs of r²SCAN. r²SCAN has next to no gap there, so that correction is rough. HSE06 is poor for d metals. In a magnetic alloy or element, HSEsol has several states of the d orbitals, and one of lower symmetry may lie below this one. In our tests in HSE06 one did in four of eight such metals, by 0.04 to 0.21 eV per atom.", "Elastic constants in GPa (atoms relaxed under strains of about 2%): C₁₁ = 283, C₁₂ = 160, C₄₄ = 155.", "A polycrystal, by Hill's mean: bulk modulus 201 GPa, shear modulus 107 GPa, Young's modulus 273 GPa, Poisson's ratio 0.27.", "With 686 k-points on the coarse mesh in place of 500, the bulk and shear moduli are 198 and 107 GPa, and single strains' stiffnesses move by up to 4%.", "Held at the hybrid's lattice and not its own, and with its atoms relaxed, r²SCAN gives a bulk modulus of 211 GPa and a shear modulus of 105 GPa."], "on_the_method": {"caveats": ["The DFT code strained the relaxed crystal in HSEsol. Its largest moment is 3.52 μB. Its stresses are corrected for a coarse k-mesh by runs of r²SCAN.", "With 686 k-points on the coarse mesh in place of 500, the bulk and shear moduli are 198 and 107 GPa, and single strains' stiffnesses move by up to 4%.", "r²SCAN has next to no gap there, so that correction is rough. HSE06 is poor for d metals. In a magnetic alloy or element, HSEsol has several states of the d orbitals, and one of lower symmetry may lie below this one. In our tests in HSE06 one did in four of eight such metals, by 0.04 to 0.21 eV per atom."]}}, "run_times": {"this_calculation": ["r²SCAN relaxation in a fixed cell for the elastic constants, 3 runs (4 atoms, 21×21×21 k-mesh, spin-polarised, 1 step): 27 to 99 s each on 16 vCPUs (AMD EPYC), summing to 3.2 min.", "HSEsol relaxation in a fixed cell for the elastic constants, 3 runs (4 atoms, 500 k-points, spin-polarised, 1 step): 41 s to 2.0 min each on 16 vCPUs, summing to 4.7 min.", "r²SCAN single point for the elastic constants, 6 runs (4 atoms, spin-polarised): from 6 s (500 k-points) to 51 s (686 k-points) on 4 vCPUs, summing to 2.7 min.", "r²SCAN single point for the elastic constants, 2 runs (4 atoms, 21×21×21 k-mesh, spin-polarised): 48 to 51 s each on 16 vCPUs (AMD EPYC).", "HSEsol single point for the elastic constants, 2 runs (4 atoms, 686 k-points, spin-polarised): 2.4 min each on 16 vCPUs.", "Together these used 4.0 vCPU-hours."]}}